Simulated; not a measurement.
{"formula": "K2ZnPH", "space_group": "P2_1/m", "property": "relaxed structure and formation energy", "method": {"name": "r²SCAN", "program": "dft", "known_error": "On compounds other than oxides and halides in our tests, it missed measured formation enthalpies by 0.06 eV per atom and volumes by 1.6% on average. Its competing phases and elements may have used any of our builds. Put on one zero, their energies agreed within 0.13 meV per atom in nine of ten, but about one magnetic run in fifty ended in another state."}, "notes": ["A learned potential took the relaxation's first steps, and DFT finished it. No distortion of lower symmetry was looked for, except any that an order of spins or orbitals brings, so the crystal may be unstable against one.", "The hull is built from a list of measured and predicted phases of these elements, in the same method. Most of those were relaxed by a learned potential and then loosely by DFT, which in a few left the potential's cell as it was.", "The formation energy leaves out zero-point energy, which matters with so much hydrogen.", "A label such as K1 counts that element's sites, in the structure's order.", "The formation energy is relative to bcc K, hcp Zn, black P (measured enthalpies usually start from red P or else from white P, which lies higher) and H₂ molecules.", "Our list of phases has no other structure of this formula, so none was compared.", "The gap in r²SCAN is typically 20 to 30% too narrow, by our tests."], "values": {"formation_energy_eV_per_atom": -0.45, "energy_above_hull_meV_per_atom": 28, "cohesive_energy_eV_per_atom": 2.23, "band_gap_eV": 2.28, "gap_is_direct": false, "least_direct_gap_eV": 2.41, "density_g_per_cm3": 2.4, "volume_Å3_per_atom": 24.28, "magnetic_order": "none", "dimensions_of_bonding": 3, "is_polar": false, "nearest_neighbours_Å": {"Zn–H": 1.7, "Zn–P": 2.31, "K–H": 2.75}, "neighbours": {"K1": "2 H at 2.98 Å (85° apart), 3 Zn (1 at 3.32 and 2 at 3.43 Å) and 4 P (2 at 3.39, 1 at 3.50 and 1 at 3.64 Å)", "K2": "3 H (1 at 2.75 and 2 at 2.94 Å), 3 Zn (1 at 3.27 and 2 at 3.37 Å) and 3 P (2 at 3.37 and 1 at 3.43 Å)", "Zn": "1 H at 1.70 Å and 2 P at 2.31 Å (P–Zn–P 122°) [ZnHP₂ trigonal plane]", "P": "2 Zn at 2.31 Å (122° apart) and 7 K at 3.37 to 3.64 Å", "H": "1 Zn at 1.70 Å and 5 K (1 at 2.75, 2 at 2.94 and 2 at 2.98 Å)"}, "lowest_mixture_of_other_formulas": [{"formula": "K2ZnH4", "space_group": "Pnma", "share_of_atoms": 0.35, "formation_energy_eV_per_atom": -0.327, "structure_is_from": "the Materials Project"}, {"formula": "K4ZnP2", "space_group": "R-3m", "share_of_atoms": 0.35, "formation_energy_eV_per_atom": -0.529, "structure_is_from": "the Materials Project"}, {"formula": "KZnP", "space_group": "P6_3/mmc", "share_of_atoms": 0.3, "formation_energy_eV_per_atom": -0.593, "structure_is_from": "the Materials Project"}], "energy_above_that_mixture_meV_per_atom": 28}, "structure": {"cell": {"a": 6.825, "b": 4.04, "c": 9.349, "beta": 109.65}, "sites": [["K", "2e", 0.1848, 0.25, 0.4056], ["K", "2e", 0.2253, 0.25, 0.9531], ["Zn", "2e", 0.5353, 0.25, 0.7519], ["P", "2e", 0.6401, 0.25, 0.2865], ["H", "2e", 0.7996, 0.25, 0.8248]], "relaxed_in": "r²SCAN", "before_relaxation": {"source": "a calculated one from the Alexandria database", "space_group": "P2_1/m", "cell": {"a": 6.859, "b": 4.073, "c": 9.439, "beta": 109.89}, "sites": [["K", "2e", 0.1833, 0.25, 0.4054], ["K", "2e", 0.2262, 0.25, 0.9533], ["Zn", "2e", 0.5346, 0.25, 0.7513], ["P", "2e", 0.6431, 0.25, 0.2873], ["H", "2e", 0.8018, 0.25, 0.8251]]}}, "notes_on_the_results": {"notes": ["Through its 2 P and 1 H, Zn shares corners with 2 Zn (Zn–P–Zn 122°). That count leaves out K.", "No moments survive from a start with parallel spins.", "The band gap is indirect, from a point near k = (0.5, 0.41, −0.03) to a point near k = (0.3, 0, −0.25). The least direct gap lies at a point near k = (0.3, 0, −0.25). Here k is in the reciprocal axes of the conventional cell."]}, "run_times": {"relaxation_and_ground_state": ["The learned potential PET-MAD, first guess at the structure, which DFT may not use (10 atoms): 9 s on 4 vCPUs (Intel Xeon).", "r²SCAN single point, 2 runs (10 atoms): 14 s (36 k-points, spin-polarised) and 21 s (160 k-points) on 4 vCPUs (Intel Xeon).", "r²SCAN relaxation (10 atoms, 36 k-points, 5 steps): 20 s on 4 vCPUs (Intel Xeon).", "r²SCAN single point with band energies (10 atoms, 36 k-points, bands at 98 k-points): 3 s on 16 vCPUs (AMD EPYC).", "r²SCAN single point with band energies, 4 runs (10 atoms, 36 k-points): from 12 s (bands at 23 k-points) to 15 s (bands at 42 k-points) on 4 vCPUs (Intel Xeon), summing to 52 s.", "Together these used 8.5 vCPU-minutes."]}}